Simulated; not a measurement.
{"formula": "Mg8Ag2Sn", "space_group": "C2/m", "property": "electric field gradients and quadrupole couplings", "method": {"name": "r²SCAN", "program": "dft", "known_error": "In our tests on 74 crystals, 83 quadrupole couplings of various elements lay typically 10% from the measured ones, and within 25% four times in five, though small ones can be far off."}, "notes": ["The gradients are for atoms at rest. Vzz is the tensor's principal value of largest size. A coupling is the size of eQVzz/h, for the isotope's tabulated quadrupole moment Q (Stone, IAEA, INDC(NDS)-0833, 2021). A site's number counts its element's sites in the structure's order.", "Spin–orbit coupling is left out, which can move the gradients at and beside Sn. In our tests it moved some heavy elements' by next to nothing, and Bi's in Bi₂Se₃ by over half."], "caution": "Some of these results are doubtful; see the notes after them.", "structure": {"cell": {"a": 7.906, "b": 12.844, "c": 5.084, "beta": 110.03}, "sites": [["Mg", "4g", 0, 0.2313, 0], ["Mg", "4i", 0.3976, 0, 0.2017], ["Mg", "8j", 0.2054, 0.1212, 0.6041], ["Ag", "4h", 0, 0.3055, 0.5], ["Sn", "2a", 0, 0, 0]], "relaxed_in": "r²SCAN", "starting_structure": "a calculated one from the Alexandria database"}, "values": {"sites": {"Mg1": {"Vzz_1e21_V_per_m2": 1.69, "asymmetry": 0.97, "isotope": "25Mg", "quadrupole_coupling_size_MHz": 8.11, "highest_NQR_line_MHz": 2.15}, "Mg2": {"Vzz_1e21_V_per_m2": 0.52, "asymmetry": 0.18, "Vzz_axis": "towards a neighbouring Mg", "isotope": "25Mg", "quadrupole_coupling_size_MHz": 2.52, "highest_NQR_line_MHz": 0.75}, "Mg3": {"Vzz_1e21_V_per_m2": 1.25, "asymmetry": 0.84, "Vzz_axis": "at 80° to its shortest bond (to Ag)", "isotope": "25Mg", "quadrupole_coupling_size_MHz": 6.01, "highest_NQR_line_MHz": 1.63}, "Ag": {"Vzz_1e21_V_per_m2": -5.43, "asymmetry": 0.76}, "Sn": {"Vzz_1e21_V_per_m2": 11.2, "asymmetry": 0.28}}}, "ground_state": {"method": "r²SCAN", "program": "dft", "energy_above_hull_meV_per_atom": 108, "magnetic_order": "none"}, "notes_on_the_results": {"notes": ["At Mg2, a coarser mesh of k-points changes the gradient by 9%.", "At Ag and Sn, a coarser mesh of k-points may change the gradient by up to a quarter, or by 0.04 × 10²¹ V/m² where it is small.", "Where the asymmetry is near 1, Vzz's sign and axis say little."]}, "run_times": {"this_property": ["r²SCAN single point with electric field gradients, 2 runs (11 atoms): 12 s (350 k-points) and 19 s (825 k-points) on 16 vCPUs (Intel Xeon)."]}}